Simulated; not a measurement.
{"formula": "CaSmCuO3Cl", "space_group": "P4/nmm", "property": "electronic permittivity and Born charges", "method": {"name": "HSE06 perturbation theory, with the ions held, on the structure from r²SCAN, in its magnetic order and averaged over that order's domains", "program": "our DFT code", "known_error": "In our tests of HSE06 on 15 magnetic insulators, beside four in which it gave no value or didn't finish, the electronic permittivity was typically 6% from the measured one, and no crystal's mean error was much over 10%, except in two compounds of Eu, whose values were 20 and 51% too high, but no tested crystal had 4f in the core."}, "notes": ["The indices and the reflectance, at normal incidence, hold well below the gap and above the vibrations, and the polarisability is by Clausius and Mossotti's relation. A single permittivity is a mean over directions, and the single index and the reflectance follow from the mean electronic permittivity. The principal indices are listed lowest first, and the birefringence is their spread.", "Tensors have x along a and y in the plane of a and b, and a Born tensor is that of the atom at its site's listed position, with a row for each direction of the field. An element's sites are numbered in the structure's order.", "The structure's stability wasn't tested in HSE06.", "The remaining notes are on the crystal's structure and ground state.", "Sm is calculated as trivalent, with its 4f electrons held in the core, so their moment and levels are left out. Its PAW file is pslibrary's, regenerated with an added f projector that was set by agreement with VASP.", "Sm's empty 4f level may really lie below the conduction band, and narrow the gap.", "r²SCAN can choose the wrong magnetic order, or give one to a crystal that really has none."], "caution": "Some of these results are doubtful; see the notes after them.", "structure": {"origin_choice": 2, "cell": {"a": 3.884, "c": 13.522}, "sites": [["Ca", "2c", 0.25, 0.25, 0.3367], ["Sm", "2c", 0.25, 0.25, 0.0894], ["Cu", "2c", 0.25, 0.25, 0.7778], ["O", "2a", 0.75, 0.25, 0], ["O", "4f", 0.75, 0.25, 0.2244], ["Cl", "2c", 0.25, 0.25, 0.5764]], "relaxed_in": "r²SCAN", "starting_structure": "a calculated one from the Materials Project"}, "values": {"electronic_permittivity": 4.15, "refractive_index": 2.04, "principal_refractive_indices": [1.91, 2.098, 2.098], "birefringence": 0.188, "reflectance_below_the_gap": 0.117, "electronic_polarisability_Å3_per_formula_unit": 12.5, "electronic_permittivity_tensor": [[4.4, 0, 0], [0, 4.4, 0], [0, 0, 3.65]], "born_charges_e": [{"site": "Ca", "mean": 2.52, "tensor": [[2.49, 0, 0], [0, 2.49, 0], [0, 0, 2.59]]}, {"site": "Sm", "mean": 3.82, "tensor": [[3.97, 0, 0], [0, 3.97, 0], [0, 0, 3.52]]}, {"site": "Cu", "mean": 1.96, "tensor": [[2.45, 0, 0], [0, 2.45, 0], [0, 0, 0.98]]}, {"site": "O1", "mean": -2.51, "tensor": [[-2.72, 0, 0], [0, -2.72, 0], [0, 0, -2.09]]}, {"site": "O2", "mean": -2.23, "tensor": [[-2.05, 0, 0], [0, -2.91, 0], [0, 0, -1.73]]}, {"site": "Cl", "mean": -1.33, "tensor": [[-1.22, 0, 0], [0, -1.22, 0], [0, 0, -1.53]]}]}, "ground_state": {"method": "r²SCAN", "program": "our DFT code", "energy_above_hull_meV_per_atom": 0, "magnetic_order_without_4f_moments": "antiferromagnetic"}, "notes_on_the_results": {"notes": ["Where the gap without exact exchange is narrow or closed, as it is here, HSE06's electronic permittivity can be far off.", "The remaining notes are on the crystal's structure and ground state.", "Without a U, the gap in r²SCAN of a compound with moments on an open d shell can be several times too narrow."]}, "run_times": {"this_property": ["Our DFT code, HSE06 single point (28 atoms, 18 k-points, spin-polarised): 7.4 min on 16 vCPUs (AMD EPYC).", "Our DFT code, HSE06 DFPT permittivity and Born charges with their ground state (28 atoms, 18 k-points, spin-polarised): 24 min on 32 vCPUs (AMD EPYC).", "Together these used 15 vCPU-hours."]}}